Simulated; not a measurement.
{"formula": "Na3La2CeS6", "space_group": "C2/m", "property": "magnetic ground state among collinear orders", "method": {"name": "r²SCAN+rVV10", "program": "dft", "known_error": "On compounds of Ce, Yb and the actinides in our tests, it told rightly whether a magnet has a net moment or is an antiferromagnet in 29 of 41, and gave moments to 30 of 43 that have no magnetic order. Its competing phases and elements may have used any of our builds. Put on one zero, their energies agreed within 0.13 meV per atom in nine of ten, but about one magnetic run in fifty ended in another state."}, "notes": ["The moments are spins alone, and a site's is that within a sphere whose radius is about 0.4 of its atom's shortest bond.", "r²SCAN leaves the 4f electron of trivalent Ce at the Fermi level, which can make an insulator a metal. A partly filled 4f shell has several states in r²SCAN, and a calculation can end in one that is up to 0.1 eV per atom above the lowest.", "The moment on Ce is the spin alone, without the orbital moment, which opposes the spin and is usually larger."], "caution": "Some of these results are doubtful; see the notes after them.", "values": {"magnetic_order": "ferromagnetic", "kind_of_order_is_decided_in_this_method": false, "net_moment_μB_per_formula_unit": 1.0, "magnetisation_T": 0.039, "site_moments_μB": {"Ce": 0.99}, "list_of_orders": [{"order": "parallel spins", "energy_meV_per_magnetic_atom": 0}, {"order": "spins opposed in all of the Ce–Ce pairs at 6.98 Å and none at 7.26 Å", "energy_meV_per_magnetic_atom": 0.0}, {"order": "spins opposed in none of the Ce–Ce pairs at 6.98 Å and 2/3 at 7.26 Å", "energy_meV_per_magnetic_atom": 0.3}, {"order": "spins opposed in all of the Ce–Ce pairs at 6.98 Å and 2/3 at 7.26 Å", "energy_meV_per_magnetic_atom": 0.3}]}, "structure": {"cell": {"a": 7.258, "b": 12.572, "c": 6.983, "beta": 110.27}, "sites": [["Na", "2a", 0, 0, 0], ["Na", "4g", 0, 0.3341, 0], ["La", "4h", 0, 0.1667, 0.5], ["Ce", "2d", 0, 0.5, 0.5], ["S", "4i", 0.249, 0, 0.7379], ["S", "8j", 0.2448, 0.3348, 0.7388]], "relaxed_in": "r²SCAN+rVV10", "starting_structure": "a calculated one from the Alexandria database"}, "ground_state": {"method": "r²SCAN+rVV10", "program": "dft", "energy_above_hull_meV_per_atom": 0}, "notes_on_the_results": {"notes": ["By their coarse meshes of k-points, the list's energies can be several meV off.", "The lowest orders that were compared lie within 1 meV per magnetic atom of each other, so in this method the crystal would order only below about 10 K, if at all, unless other pairs of spins couple more strongly.", "The magnetic order is undecided, since the lowest states are too close to rank with confidence. One of them has opposed spins and no net moment, and the values are for another.", "This is the lowest state found from seven collinear starts. The list's distances and energies, per Ce, are from rougher runs with fewer k-points, on the structure relaxed from parallel spins. With the full k-points, and relaxed only where that promised a gain, the best other state lies within 0.1 meV per Ce of it. The list leaves out the state without moments, which lies at +644.", "Beside the open 4f shell of trivalent Ce, the gap in r²SCAN+rVV10 usually opens at the 4f levels, and one of this size was typically a third of HSE06's in our tests."]}}